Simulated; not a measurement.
{"formula": "Sm(NH2SO3)3·2H2O", "space_group": "P-1", "property": "effective masses", "method": {"name": "r²SCAN+rVV10 without spin–orbit coupling or phonons, as the bare bands' conductivity masses, averaged over each edge's carriers at 300 K", "program": "Our DFT code and BoltzTraP2 26.3.1"}, "notes": ["A carrier's mass is the harmonic mean over directions.", "The distance to the next band is the least at one k-point, among the states within 0.1 eV of the edge.", "A density-of-states mass gives the effective density of states at 300 K, and can lie under the conductivity mass where a band isn't parabolic.", "Real 4f levels, which are left out, can lie within the gap, and then take the place of a band edge.", "Coordinates of k are in the reciprocal axes of the conventional cell.", "The remaining notes are on the crystal's structure and ground state.", "Sm is calculated as trivalent, with its 4f electrons held in the core, so their moment and levels are left out. Its PAW file is pslibrary's, regenerated with an added f projector that was set by agreement with VASP.", "Sm's empty 4f level may really lie below the conduction band, and narrow the gap.", "The gap in r²SCAN+rVV10 is usually too narrow, unless a real 4f level lies inside it."], "caution": "Some of these results are doubtful; see the notes after them.", "structure": {"cell": {"a": 7.733, "b": 8.908, "c": 9.094, "alpha": 117.66, "beta": 94.5, "gamma": 92.37}, "sites": [["Sm", "2i", 0.2227, 0.3773, 0.215], ["N", "2i", 0.2173, 0.9122, 0.254], ["N", "2i", 0.2326, 0.3302, 0.6946], ["N", "2i", 0.3209, 0.8665, 0.738], ["H", "2i", 0.1209, 0.9732, 0.3247], ["H", "2i", 0.1311, 0.2427, 0.6232], ["H", "2i", 0.1923, 0.4498, 0.7501], ["H", "2i", 0.2791, 0.0231, 0.1391], ["H", "2i", 0.3013, 0.0236, 0.9652], ["H", "2i", 0.3267, 0.3257, 0.8794], ["H", "2i", 0.3184, 0.9007, 0.3267], ["H", "2i", 0.3874, 0.7858, 0.7674], ["H", "2i", 0.3956, 0.9036, 0.6709], ["H", "2i", 0.5068, 0.3469, 0.9895], ["S", "2i", 0.1369, 0.7651, 0.6206], ["S", "2i", 0.1393, 0.7234, 0.1044], ["S", "2i", 0.3944, 0.3226, 0.5843], ["O", "2i", 0.0297, 0.2457, 0.9546], ["O", "2i", 0.0345, 0.7374, 0.7359], ["O", "2i", 0.0663, 0.88, 0.5638], ["O", "2i", 0.1202, 0.6058, 0.1754], ["O", "2i", 0.1737, 0.602, 0.4845], ["O", "2i", 0.2643, 0.6724, 0.9823], ["O", "2i", 0.3079, 0.0951, 0.0866], ["O", "2i", 0.323, 0.2884, 0.4169], ["O", "2i", 0.3806, 0.3439, 0.989], ["O", "2i", 0.4942, 0.1859, 0.5775], ["O", "2i", 0.4871, 0.4926, 0.6797]], "relaxed_in": "r²SCAN+rVV10", "starting_structure": "a calculated one from the Materials Project"}, "values": {"electron_mass_mₑ": 0.85, "electron_masses_by_direction_mₑ": {"at 19° from [110]": 0.76, "at 13° from [1−1−1]": 0.81, "at 18° from [101]": 1.0}, "electron_mass_within_layers_mₑ": 0.88, "electron_density_of_states_mass_mₑ": 0.74, "effective_density_of_conduction_states_at_300_K_per_cm3": 1.6e+19, "conduction_bottom_at": "Γ", "distance_to_the_next_conduction_band_eV": 0.12, "hole_mass_mₑ": 19, "hole_masses_by_direction_mₑ": {"along b": 9.0, "at 22° from a": 35, "at 22° from the normal to the ab plane": 47}, "hole_mass_within_layers_mₑ": 29, "hole_density_of_states_mass_mₑ": 12, "effective_density_of_valence_states_at_300_K_per_cm3": 1.1e+21, "valence_top_at": "zone-boundary point k = (0, 0.5, 0)", "distance_to_the_next_valence_band_eV": 0.0}, "ground_state": {"method": "r²SCAN+rVV10", "program": "our DFT code", "energy_above_hull_meV_per_atom": 70, "magnetic_order_without_4f_moments": "none"}, "notes_on_the_results": {"on_the_method": {"known_error": "We have no test on bands as narrow as its holes', whose masses depend strongly on the functional, and whose real carriers often hop as small polarons."}}, "run_times": {"this_property": ["Our DFT code, r²SCAN+rVV10 single point with band energies, 5 runs (56 atoms, 3×3×3 k-mesh): from 26 s (bands at 61 k-points) to 69 s (bands at 320 k-points) on 16 vCPUs (AMD EPYC), summing to 3.9 min.", "BoltzTraP2, band interpolation and Boltzmann transport (56 atoms, 14 bands, 461 irreducible k-points): 9 s on 4 vCPUs (AMD EPYC).", "Together these used 63 vCPU-minutes."]}}